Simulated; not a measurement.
{"formula": "C7H10CuN2O6", "space_group": "P-1", "property": "effective masses", "method": {"name": "r²SCAN+rVV10 without spin–orbit coupling or phonons, as the bare bands' conductivity masses, averaged over each edge's carriers at 300 K", "program": "The DFT code and BoltzTraP2 26.3.1"}, "notes": ["A carrier's mass is the harmonic mean over directions.", "The distance to the next band is the least at one k-point, among the states within 0.1 eV of the edge.", "The moments are held in their order, which a real crystal may have lost at 300 K. Another order, even of nearly the same energy, can halve or double a heavy mass.", "Values are capped at 50 mₑ. A heavier mass is only rough, and the interpolation's noise can make it far too light.", "The remaining notes are on the crystal's structure and ground state.", "r²SCAN binds monovalent Cu in oxides too weakly against divalent Cu and the metal, by about 0.1 eV for each Cu atom in our test against measurement. So it makes Cu₂O unstable against CuO and Cu, though the real one is stable.", "Without a U, the gap in r²SCAN+rVV10 of a compound with moments on an open d shell can be several times too narrow.", "r²SCAN+rVV10 can choose the wrong magnetic order, or give one to a crystal that really has none."], "caution": "Some of these results are doubtful; see the notes after them.", "values": {"electron_mass_mₑ": "over 50", "electron_masses_by_direction_mₑ": {"at 5° from [111]": "over 50", "at 18° from b": "over 50", "at 19° from [1−1−1]": "over 50"}, "electron_density_of_states_mass_mₑ": 24, "effective_density_of_conduction_states_at_300_K_per_cm3": 2.9e+21, "distance_to_the_next_conduction_band_of_its_spin_eV": 0.0, "hole_mass_mₑ": 8.7, "hole_masses_by_direction_mₑ": {"at 14° from [110]": 5.2, "at 22° from [011]": 8.0, "at 23° from [1−11]": 38}, "hole_density_of_states_mass_mₑ": 7.1, "effective_density_of_valence_states_at_300_K_per_cm3": 4.8e+20, "distance_to_the_next_valence_band_of_its_spin_eV": 0.0}, "structure": {"cell": {"a": 7.232, "b": 7.923, "c": 9.049, "alpha": 112.46, "beta": 102.53, "gamma": 98.72}, "sites": [["N", "2i", 0.1194, 0.2533, 0.2892], ["N", "2i", 0.2907, 0.0238, 0.4013], ["H", "2i", 0.0557, 0.2551, 0.1776], ["H", "2i", 0.1037, 0.3668, 0.3844], ["H", "2i", 0.2621, 0.8165, 0.7085], ["H", "2i", 0.3006, 0.9969, 0.5038], ["H", "2i", 0.328, 0.9175, 0.3151], ["H", "2i", 0.3443, 0.1729, 0.1889], ["H", "2i", 0.3684, 0.0329, 0.823], ["H", "2i", 0.4067, 0.4125, 0.3349], ["H", "2i", 0.3936, 0.3096, 0.5631], ["H", "2i", 0.4341, 0.7787, 0.5336], ["Cu", "2i", 0.0127, 0.0225, 0.3141], ["C", "2i", 0.147, 0.3508, 0.7627], ["C", "2i", 0.1593, 0.3663, 0.9299], ["C", "2i", 0.2284, 0.5349, 0.7724], ["C", "2i", 0.267, 0.5614, 0.0514], ["C", "2i", 0.3205, 0.6625, 0.9521], ["C", "2i", 0.3303, 0.2696, 0.3078], ["C", "2i", 0.4104, 0.2141, 0.4458], ["O", "2i", 0.0694, 0.1967, 0.6326], ["O", "2i", 0.0846, 0.2322, 0.9562], ["O", "2i", 0.2224, 0.5801, 0.6537], ["O", "2i", 0.2616, 0.9464, 0.7201], ["O", "2i", 0.303, 0.6311, 0.2049], ["O", "2i", 0.4206, 0.8267, 0.0083]], "relaxed_in": "r²SCAN+rVV10", "starting_structure": "a measured one from the Crystallography Open Database"}, "ground_state": {"method": "r²SCAN+rVV10", "program": "dft", "energy_above_hull_meV_per_atom": 219, "magnetic_order": "antiferromagnetic"}, "notes_on_the_results": {"notes": ["Electrons: 450 mₑ at 5° from [111], 740 at 18° from b and 880 at 19° from [1−1−1], with a harmonic mean of 640. Their density-of-states mass, with all bands and valleys, is 23.8 mₑ. At the edge's own wavevector, the next band of its spin lies 0.03 eV higher. Among the states within 0.1 eV of the edge, that vertical distance falls to zero.", "The magnetic cell is twice as large as the crystal's primitive cell. That folds the bands, so the next band can be the same one, brought from another wavevector.", "The remaining notes are on the crystal's structure and ground state.", "Its volume ends 6% smaller than in the measured structure from which it began. The calculation leaves out thermal and zero-point expansion."], "on_the_method": {"known_error": "We have no test on magnets or on crystals of molecules or on bands as narrow as its electrons' and holes', whose masses depend strongly on the functional, and whose real carriers often hop as small polarons."}}, "run_times": {"this_property": ["r²SCAN+rVV10 single point with band energies, 6 runs (104 atoms, 48 k-points, spin-polarised): from 2.9 min (bands at 37 k-points) to 9.9 min (bands at 213 k-points) on 16 vCPUs (Intel Xeon), summing to 37 min.", "BoltzTraP2, band interpolation and Boltzmann transport (104 atoms, 34 bands, 226 irreducible k-points): 6 s on 4 vCPUs (AMD EPYC).", "Together these used 10 vCPU-hours."]}}